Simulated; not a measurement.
{"formula": "Ba3Au2In9", "space_group": "Immm", "property": "plasma frequency and Fermi velocity", "method": {"name": "r²SCAN", "program": "The DFT code and BoltzTraP2 26.3.1", "known_error": "In our tests on 28 metals, its plasma frequencies missed the measured ones by 13% in the median and were mostly too high, most of all in the magnets Fe and FeSn, at 1.7 and 2.6 times the measured."}, "notes": ["BoltzTraP2 interpolated the bands from 1642 irreducible k-points. The sums over the Fermi surface are at 300 K, without spin–orbit coupling. The plasma frequency is Drude's, unscreened. All electrons are taken to have one mean free path λ, which isn't calculated. Correlations that make electrons heavier are left out."], "values": {"plasma_frequency_eV": 3.45, "rms_fermi_velocity_1e5_m_per_s": 5.81, "resistivity_times_mean_free_path_1e-16_ohm_m2": 25.4, "lowest_plasma_frequency_eV": 3.3, "highest_plasma_frequency_eV": 3.68, "resistivity_times_mean_free_path_along_best_axis_1e-16_ohm_m2": 21.6, "resistivity_times_mean_free_path_along_worst_axis_1e-16_ohm_m2": 28.4}, "structure": {"cell": {"a": 4.947, "b": 11.158, "c": 14.301}, "sites": [["Ba", "2a", 0, 0, 0], ["Ba", "4i", 0, 0, 0.3137], ["Au", "4h", 0, 0.218, 0.5], ["In", "2d", 0.5, 0, 0.5], ["In", "8l", 0, 0.2797, 0.133], ["In", "8l", 0, 0.366, 0.3383]], "relaxed_in": "r²SCAN", "starting_structure": "a calculated one from the Alexandria database"}, "ground_state": {"method": "r²SCAN", "program": "dft", "energy_above_hull_meV_per_atom": 84, "magnetic_order": "none"}, "notes_on_the_results": {"notes": ["The plasma frequency is 3.68 eV along a, 3.36 along c and 3.30 along b, with a root mean square of 3.45. On their own k-mesh, these sums have 0.38 states per eV and atom at the Fermi level.", "The resistivity times λ is 21.6 × 10⁻¹⁶ Ω m² along a, 27.4 along b and 28.4 along c, with a harmonic mean of 25.4."]}, "run_times": {"this_property": ["r²SCAN single point with band energies, 10 runs (14 atoms, 135 k-points): from 21 s (bands at 54 k-points) to 2.5 min (bands at 320 k-points) on 16 vCPUs (Intel Xeon), summing to 14 min.", "BoltzTraP2, band interpolation and Boltzmann transport, 5 runs (14 atoms): from 4 s (7 bands, 54 irreducible k-points) to 17 s (8 bands, 1,642 irreducible k-points) on 4 vCPUs (AMD EPYC), summing to 36 s.", "Together these used 3.6 vCPU-hours."]}}